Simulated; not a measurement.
{"formula": "Rb2HgSe", "space_group": "Fm-3m", "property": "relaxed structure and formation energy", "method": {"name": "r²SCAN+rVV10", "program": "our DFT code"}, "notes": ["A learned potential took the relaxation's first steps, and DFT finished it. No distortion of lower symmetry was looked for, except any that an order of spins or orbitals brings, so the crystal may be unstable against one.", "The values with spin–orbit coupling rest on a further run, with no atom moved. All the others leave it out. In our tests on six compounds, our DFT code and VASP differed by 0.01 eV per atom on average in the coupling's effect on the formation energy.", "The hull is built from a list of measured and predicted phases of these elements, in the same method. Most of those were relaxed by a learned potential and then loosely by DFT, which in a few left the potential's cell as it was.", "The formation energy is relative to bcc Rb, solid Hg and trigonal Se.", "Our list of phases has no other structure of this formula, so none was compared.", "The gap in r²SCAN+rVV10 is typically 20 to 30% too narrow, by our tests.", "With spin–orbit coupling a gap in r²SCAN+rVV10 is usually too narrow, so it needn't be nearer the real one than the gap without."], "structure": {"cell": {"a": 8.158}, "sites": [["Rb", "8c", 0.25, 0.25, 0.25], ["Hg", "4a", 0, 0, 0], ["Se", "4b", 0.5, 0.5, 0.5]], "relaxed_in": "r²SCAN+rVV10", "before_relaxation": {"source": "a calculated one from the Alexandria database", "space_group": "Fm-3m", "cell": {"a": 8.373}, "sites": [["Rb", "8c", 0.25, 0.25, 0.25], ["Hg", "4a", 0, 0, 0], ["Se", "4b", 0.5, 0.5, 0.5]]}}, "values": {"formation_energy_eV_per_atom": -0.916, "energy_above_hull_meV_per_atom": 38, "cohesive_energy_eV_per_atom": 2.19, "band_gap_eV": 2.29, "gap_is_direct": false, "least_direct_gap_eV": 2.44, "density_g_per_cm3": 5.51, "volume_Å3_per_atom": 33.93, "magnetic_order": "none", "formation_energy_with_spin_orbit_eV_per_atom": -0.9, "band_gap_with_spin_orbit_eV": 2.1, "least_direct_gap_with_spin_orbit_eV": 2.1, "dimensions_of_bonding": 3, "is_polar": false, "nearest_neighbours_Å": {"Rb–Hg": 3.53, "Rb–Se": 3.53}, "neighbours": {"Rb": "4 Se at 3.53 Å and 4 Hg at 3.53 Å [RbSe₄ tetrahedron]", "Hg": "8 Rb at 3.53 Å [cube]", "Se": "8 Rb at 3.53 Å [SeRb₈ cube]"}, "lowest_mixture_of_other_formulas": [{"formula": "Rb2Se", "space_group": "Pnma", "share_of_atoms": 0.62, "formation_energy_eV_per_atom": -1.264, "structure_is_by_analogy": true}, {"formula": "RbHg11", "space_group": "Pm-3m", "share_of_atoms": 0.261, "formation_energy_eV_per_atom": -0.114, "structure_is_from": "the Materials Project"}, {"formula": "Rb6HgSe4", "space_group": "P6_3mc", "share_of_atoms": 0.12, "formation_energy_eV_per_atom": -1.179, "structure_is_from": "the Materials Project"}], "energy_above_that_mixture_meV_per_atom": 38}, "notes_on_the_results": {"notes": ["The Rb₂Se in the mixture lies 3 meV per atom below a measured form, which is in space group Fm-3m (COD 1535077).", "No moments survive from a start with parallel spins.", "The band gap is indirect, from L to a point near k = (0.48, 0, 0). The least direct gap lies at L. Here k is in the reciprocal axes of the conventional cell."], "on_the_method": {"known_error": "On compounds with a large volume per atom in our tests, it missed measured formation enthalpies by 0.06 eV per atom and volumes by 1.7% on average. Its competing phases and elements may have used any of our builds. Put on one zero, their energies agreed within 0.13 meV per atom in nine of ten, but about one magnetic run in fifty ended in another state."}}, "run_times": {"relaxation_and_ground_state": ["The learned potential PET-MAD, first guess at the structure, which DFT may not use (4 atoms): 16 s on 4 vCPUs (AMD EPYC).", "Our DFT code, r²SCAN+rVV10 single point, 3 runs (4 atoms): from 6 s (7×7×7 k-mesh) to 9 s (4×4×4 k-mesh, spin-polarised) on 4 vCPUs (Intel Xeon), summing to 21 s.", "Our DFT code, r²SCAN+rVV10 relaxation (4 atoms, 4×4×4 k-mesh, 5 steps): 8 s on 4 vCPUs (Intel Xeon).", "Our DFT code, r²SCAN+rVV10 single point with band energies, 4 runs (4 atoms, 4×4×4 k-mesh): from 6 s (bands at 11 k-points) to 9 s (bands at 34 k-points) on 4 vCPUs (Intel Xeon), summing to 29 s.", "Our DFT code, r²SCAN+rVV10+SOC single point with band energies (4 atoms, 4×4×4 k-mesh, bands at 8 k-points): 10 s on 4 vCPUs (Intel Xeon).", "Our DFT code, r²SCAN+rVV10+SOC single point with band energies (4 atoms, 4×4×4 k-mesh, with a search for the band edges over many further k-points): 5 s on 16 vCPUs (Intel Xeon).", "Together these used 6.9 vCPU-minutes."]}}